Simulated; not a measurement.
{"formula": "SrSiN2", "space_group": "P2_1/c", "property": "point defect", "of": {"defect": "interstitial Si"}, "method": {"name": "DD-RSH-CAM supercell at one k-point, with the atoms held where r²SCAN left them after a search in PBEsol, and corrected for its size", "program": "VASP 6.6.1, with our DFT code for the band gap and the permittivities, and pydefect 0.10.1 for the correction", "known_error": "This sort of defect wasn't checked systematically, but donors' levels deeper than 0.1 eV were 0.4 eV from measured ones on average, and anion vacancies' 0.2 eV."}, "notes": ["Charges from +4 to 0 were calculated, in a supercell of 64 atoms whose images lie 9.6 Å apart. There, at one mean-value k-point, away from Γ, VASP relaxed 19 defect structures with PBEsol, and then, with r²SCAN, the best at each charge that the defect held. A relaxation stops, often at its first step in the second functional, once it is predicted to gain under 4 meV more in the first or 8 meV in the second, and that gain is counted. One that runs out of steps may have up to 50 meV left. The size correction (after Kumagai and Oba) uses a static permittivity of 13.7 to 16.0 by axis.", "Each charge's spin was chosen in PBEsol, at a k-point that splits degenerate levels, so a higher one may be the true one. Only its likeliest places were calculated, so a lower one may have been missed. Only the nearest neighbours are listed, so longer bonds may be left out.", "The remaining notes are on the crystal's structure and ground state.", "The gap in r²SCAN is typically 20 to 30% too narrow, by our tests."], "caution": "Some of these results are doubtful; see the notes after them.", "values": {"host_band_gap_eV": 4.84, "stable_charges": [4, 2, 1, 0], "further_charges_may_be_stable": true, "transition_levels": [{"charges": "+4/+2", "above_valence_band_eV": 1.13, "below_conduction_band_eV": 3.71}, {"charges": "+2/+1", "above_valence_band_eV": 2.63, "below_conduction_band_eV": 2.21}, {"charges": "+1/0", "above_valence_band_eV": 3.06, "below_conduction_band_eV": 1.78}]}, "structure": {"cell": {"a": 5.995, "b": 7.273, "c": 5.509, "beta": 113.49}, "sites": [["Sr", "4e", 0.1617, 0.0707, 0.3241], ["Si", "4e", 0.3926, 0.6413, 0.4343], ["N", "4e", 0.2819, 0.7274, 0.1188], ["N", "4e", 0.2932, 0.0899, 0.9162]], "relaxed_in": "r²SCAN", "starting_structure": "a measured one from the Crystallography Open Database"}, "ground_state": {"method": "r²SCAN", "program": "our DFT code", "energy_above_hull_meV_per_atom": 0, "magnetic_order": "none"}, "notes_on_the_results": {"notes": ["VASP then ran DD-RSH-CAM on five of the defect's structures and on the perfect cell, with the atoms held. Those are the states that were stable in r²SCAN or might become so, and the hybrid hasn't tested any other charge. The valence-band top is the perfect cell's highest level, moved by r²SCAN's step from its k-point to the true top, and the gap of 4.8 eV is DD-RSH-CAM's by our DFT code. DD-RSH-CAM's share of exact exchange falls from 100% at short range to 23% at long range, which is the inverse of the crystal's electronic permittivity, and is half way between at 0.3 Å.", "As the Fermi level rises through the gap, the defect's charge goes from +4 to +2, then +1, then 0. (+4/+2) lies 1.13 eV above the valence-band top and 3.71 eV below the conduction-band bottom. It takes more than one electron at once (negative U), and there the charge +3 lies 0.55 eV higher. (+2/+1) lies 2.63 eV above the valence-band top and 2.21 eV below the conduction-band bottom. (+1/0) lies 3.06 eV above the valence-band top and 1.78 eV below the conduction-band bottom. No negative state was found to be stable in the gap.", "Counting from the valence-band top, the study from r²SCAN's energies, in HSE06's gap of 4.1 eV, has (+4/+2) at 0.69 eV; (+2/+1) at 1.94 eV; (+1/0) at 2.54 eV. That puts (+4/+2) 3.38 eV, (+2/+1) 2.13 eV and (+1/0) 1.53 eV below HSE06's conduction-band bottom.", "At a charge of +2, it has 3 N at 1.82 to 1.89 Å, and one Sr atom has moved 1.1 Å away from it. At a charge of +1, with one unpaired electron and 47% of the atoms' spin on one Si, it has 2 N at 1.81 to 1.84 Å, and one Sr atom has moved 1.2 Å away from it. At a charge of 0, it has 2 N at 1.90 Å, and one Sr atom has moved 1.1 Å away from it. At a charge of +4, it has 4 N at 1.72 to 1.84 Å, and 2 N atoms have moved 0.8 to 0.9 Å towards it.", "No run was made at a negative charge, since the search stops where PBEsol shows no level of the defect's own for more electrons, so such a state isn't ruled out."]}, "run_times": {"this_property": ["Our DFT code, r²SCAN DFPT permittivity and Born charges with their ground state (16 atoms, 48 k-points, further k-points of its own for the field's response): 12 s on 16 vCPUs (AMD EPYC).", "Our DFT code, RPA@r²SCAN dielectric matrix at one q-point with its ground state (16 atoms, 4 k-points, 919 empty bands, 150 eV screening cutoff): 19 s on 16 vCPUs (AMD EPYC).", "Our DFT code, DD-RSH-CAM single point (16 atoms, 24 k-points): 33 s on 16 vCPUs (AMD EPYC).", "Our DFT code, DD-RSH-CAM's screened stand-in single point with band energies (16 atoms, 24 k-points, bands at 3 k-points): 80 s on 16 vCPUs (Intel Xeon).", "Our DFT code, r²SCAN single point (16 atoms, 48 k-points): 7 s on 4 vCPUs (AMD EPYC).", "Our DFT code, HSE06 single point with band energies (16 atoms, 24 k-points, bands at 3 k-points): 47 s on 16 vCPUs (AMD EPYC).", "Our DFT code, r²SCAN single point with band energies (16 atoms, 90 k-points, bands at 4 k-points): 13 s on 4 vCPUs (AMD EPYC).", "Our DFT code, r²SCAN DFPT Γ-point phonons, permittivity and Born charges with their ground state (16 atoms, 48 k-points, further k-points of its own for the field's response): 28 s on 16 vCPUs (AMD EPYC).", "pydefect, finite-size charge corrections, 23 runs: 2 to 3 s each on 4 vCPUs (AMD EPYC), summing to 53 s.", "Its runs, timed or not, include those on the perfect crystal, and the semilocal search for the defect's structures."]}}